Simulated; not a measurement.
{"formula": "Ca4BiAs2", "space_group": "I-42d", "property": "optical response and colour of a metal", "method": {"name": "r²SCAN+rVV10", "program": "dft", "known_error": "In our tests on 21 metals, its reflectance near 633 nm missed the measured one by 4 percentage points in the median, but by 19 to 28 in copper, TiN and AuAl₂, and in an earlier test by 38 in VN."}, "notes": ["The spectrum is that of independent particles, without local fields or spin–orbit coupling. The free electrons' damping isn't calculated, but taken as 0.1 eV. The transitions between bands are smeared by 0.1 eV, and their lifetimes, which would smooth peaks and dips, are left out.", "A reflectance is a flat surface's at normal incidence, and the colour is that of its mirror reflection in daylight. They and ε are means over polarisations. The film is free-standing and has that mean ε, and the sunlight is AM1.5G. The sphere is far smaller than the wavelength, and a value for a range is a mean over photon energy.", "The lowest plasmon is taken as the first energy at which ε₁ rises through zero with an ε₂ under 2, or under 5 if that zero is sharp. The strongest peak of energy loss can lie far higher. Over 8 eV ε₁ often grazes zero, so the plasmon can be many eV wide, and another zero could have counted. Its energy hasn't been tested against measurement."], "caution": "The crystal's structure or ground state is in some doubt; see the notes after the results.", "values": {"unscreened_plasma_energy_of_free_electrons_eV": 1.9, "polarisation_of_plasmon_and_onset": "none, as they are those of the mean ε", "lowest_plasmon_eV": 13.54, "interband_onset_eV": null, "reflectance_percent": {"450 nm": 38, "550 nm": 29, "633 nm": 19, "650 nm": 18}, "permittivity_at_633_nm": {"ε1": 6.4, "ε2": 0.58}, "interband_ε2": {"0.5 eV": 40, "0.75 eV": 14, "1 eV": 6.6, "1.25 eV": 4.8, "1.5 eV": 2.5, "2 eV": 0.44, "3 eV": 11, "5 eV": 10}, "colour_CIELAB": {"L*": 59, "a*": -6, "b*": -14, "C*": 15}, "sunlight_absorbed_by_an_opaque_piece_percent": 68, "daylight_through_a_10_nm_film_percent": 69, "width_of_hyperbolic_range_eV": 0.0, "absorption_of_a_small_sphere_in_water_um2_per_um3": {"400 to 700 nm": 5.7, "700 to 1350 nm": 13}, "mean_interband_ε2_from_800_to_2500_nm": 11}, "structure": {"cell": {"a": 9.175, "c": 9.037}, "sites": [["Ca", "16e", 0.0741, 0.1721, 0.314], ["Bi", "4a", 0, 0, 0], ["As", "8d", 0.3722, 0.25, 0.125]], "relaxed_in": "r²SCAN+rVV10", "starting_structure": "a calculated one from the Alexandria database"}, "ground_state": {"method": "r²SCAN+rVV10", "program": "dft", "energy_above_hull_meV_per_atom": 57, "magnetic_order": "none"}, "notes_on_the_results": {"notes": ["The mean ε₁ first rises through zero at 0.29 eV, but with an ε₂ of 48 that is too damped to count as a plasmon. The lowest zero that is sharp, or has little loss, is the plasmon at 13.54 eV.", "Up to 8 eV, the mean ε₂ of the transitions between bands has local peaks of 11 at 3.0 eV and 10 at 5.0 eV. It is already over 1 at 0.3 eV, the lowest energy that is looked at, so no onset is given. But it falls under 1 higher up. Counting only energies below 5 eV, it stays there longest from 1.79 eV, and that stretch ends at 2.21 eV. A clear window, in which it stays under 1 just above the plasmon, is looked for only where the plasmon lies under 5 eV.", "At 633 nm, depending on the polarisation, it reflects 20% across c and 17% along c, a contrast of 3 points.", "Between 0.5 and 5 eV, a small sphere of it in water absorbs with its most prominent peak at 1.08 eV, where its cross-section for each volume is 20 μm² per μm³ and ε is −2.8 + 3.5i for the polarisation that absorbs most. By 5 eV that cross-section has risen further, to 44. The sphere's plasmon needs ε₁ near −3.5 and a small ε₂.", "From 5.06 eV to 5.35 eV, ε₁ is negative for one polarisation and positive for another, and that is the widest of several such stretches. But to count as hyperbolic it has to be larger in size than ε₂ in both, and no such range is 0.05 eV wide. Within that stretch it comes nearest at 5.15 eV, where ε is −0.70 + 9.6i across c and 0.67 + 9.0i along c.", "The remaining notes are on the crystal's structure and ground state.", "Spin–orbit coupling takes the ground state's density of states at the Fermi level from 0.68 to 0.52 per eV per atom. So large a change may come from a sharp peak, and is then unreliable."]}, "run_times": {"this_property": ["r²SCAN+rVV10 single point with independent-particle optics (14 atoms, 192 k-points, 230 bands, k·p interpolation between the k-points): 2.5 min on 4 vCPUs (AMD EPYC)."]}}